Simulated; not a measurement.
{"material": "amorphous SiO₂/largely crystalline HfO₂ with an oxide layer of 75% In and 25% La", "family": "dipole layers between amorphous silica and largely crystalline hafnia", "design": {"dopant": "La", "codopant": "In", "share": 75}, "added_cations_1e14_per_cm2": {"In": 5.44, "La": 1.81}, "method": "Learned potentials made this structure. NEP89 quenched the two films, and PET-MAD relaxed them, and then, with every mass set to 25 u, melted the middle of the stack at 5000 K, held it at 3200 K for 4.5 ps, cooled it to 1400 K in 9 ps and then to 100 K, and relaxed it. r²SCAN at 500 eV (PAW, Γ point, dipole correction) then relaxed it for up to 12 steps, towards 0.12 eV/Å. Atoms tagged 0 stayed where the potentials put them, and those tagged 2 moved as one body. The undoped stacks' and crystalline oxides' values were calculated beforehand in the DFT code, with the same PAW files. A threshold shift is the vacuum step of a blank, which is the same stack with a layer of HfO₂, less this stack's.", "check_against_measurements": "This method missed its check: for six elements, differences between mean shifts were 0.32 V off, where 0.25 was allowed and predicting no change gives 0.44. That supports a large change's direction, and not its size. The other quantities are unchecked. No measured shift was compared for In.", "limits": "There is no silicon channel, gate metal or fixed charge, and the layer was put at the interface by hand. The potentials have no explicit long-range electrostatics. PET-MAD's energies favour large dipoles more than r²SCAN's do, so it probably exaggerates differences between layers. The slab's free faces can set its gap. The melt's height is fixed by an assumed volume for each oxide, which the added thickness mostly repeats.", "note": "This is one small glass. Its step scatters from glass to glass by 0.6 to 1.2 V, depending on the layer, so only the mean of many is a prediction. A state's shares are as the DFT code divides it among the atoms, and another division would give other shares.", "zero_of_the_shifts": "The blank only adds HfO₂ to HfO₂, which should shift nothing, yet its vacuum step lies 0.26 ± 0.05 V from that of the stack with no layer, for an unknown cause. So the zero of these shifts is unsure by about that much, and those from the blank were mostly more negative than the measured ones. This layer's mean shift is negative from the blank and positive from the stack with no layer, so the calculation doesn't show which way it moves a threshold.", "threshold_shift_of_all_cells_V": {"mean": -0.252, "standard_error": 0.069, "cells": 127, "mean_from_the_stack_with_no_layer": 0.016}, "r2SCAN": {"vacuum_step_hafnia_less_silica_eV": -1.417, "slab_gap_eV": 3.347, "highest_filled_state_shares": {"Si": 0.0, "O": 0.95, "Hf": 0.05, "La": 0.0, "In": 0.0}, "lowest_empty_state_shares": {"Si": 0.05, "O": 0.54, "Hf": 0.03, "La": 0.03, "In": 0.35}, "threshold_shift_V": -0.888, "largest_force_left_eV_per_angstrom": 0.065, "dopants": {"In": {"effective_coordination_number": 4.99, "oxygen_bond_angstrom": 2.143, "share_of_its_oxygens_on_Si": 0.54, "share_of_its_oxygens_on_Hf": 0.5}, "La": {"effective_coordination_number": 4.94, "oxygen_bond_angstrom": 2.389, "share_of_its_oxygens_on_Si": 0.82, "share_of_its_oxygens_on_Hf": 0.27}}, "Si_O_Si_bridges": 39, "oxygens_on_one_Si": 18, "O_O_bonds": 0}, "structure_from_the_learned_potentials": {"cell_angstrom": [10.5, 10.5, 29.0], "elements": "Si O Si Si Si O O Si O O Si O O O O O Si O Si O O O O Si O Si Si O O O O Si O O O Si Si Si O O O Si Si Si Si O Si O O O O O O Si O O Si O O O O O O O O O Si O O Si O O Hf Hf O O O O Hf O Hf O O O O O O O Hf O O O O Hf Hf O O O Hf Hf O O Hf Hf O O O Hf O O O O O O O Hf Hf O Hf O O O O O O O O Hf O Hf O Hf Hf O O Hf O Hf O Hf O Hf Hf O O O O La In In O In O La O O O O O In O O In In", "tags": "00010100000110000111010101100011010000111011011010101100001101001110101121222121112211121121222212212221221122112221221111221112121121122122111111111111111111111111", "positions_angstrom": [[4.517, 4.554, 6.249], [3.075, 4.313, 6.943], [4.161, 9.939, 6.266], [6.831, 9.834, 14.937], [8.043, 7.101, 6.332], [4.286, 0.914, 10.288], [4.951, 3.144, 5.593], [3.866, 0.668, 8.747], [1.1, 3.578, 8.609], [8.564, 9.489, 8.698], [5.426, 1.963, 6.61], [10.476, 8.647, 10.466], [0.208, 2.062, 12.383], [9.339, 2.092, 8.337], [1.422, 2.11, 6.502], [8.844, 5.83, 5.735], [1.598, 0.598, 7.083], [7.594, 9.356, 13.577], [4.038, 2.248, 11.255], [9.173, 0.244, 11.293], [9.036, 8.365, 6.394], [4.344, 5.983, 11.892], [6.899, 2.22, 7.175], [0.844, 6.558, 13.968], [2.257, 0.732, 8.561], [4.393, 7.258, 12.924], [9.035, 9.442, 10.301], [7.51, 6.721, 7.83], [4.508, 1.939, 7.964], [8.569, 0.456, 6.441], [0.716, 9.942, 12.716], [10.066, 0.616, 12.659], [5.689, 4.797, 7.356], [2.467, 2.61, 11.24], [2.621, 10.382, 6.047], [6.006, 6.187, 8.128], [9.541, 4.578, 6.451], [8.461, 1.982, 6.956], [3.856, 8.379, 16.326], [5.769, 5.915, 9.699], [7.849, 8.544, 10.987], [9.264, 9.726, 7.23], [5.449, 5.049, 11.038], [2.005, 2.134, 15.168], [1.624, 3.633, 7.056], [3.299, 8.307, 13.524], [1.138, 8.757, 11.669], [5.227, 0.574, 5.795], [7.788, 6.874, 12.952], [0.638, 4.596, 6.192], [4.806, 3.584, 10.761], [5.017, 7.252, 7.408], [9.504, 5.291, 17.655], [7.202, 8.268, 12.451], [9.304, 4.631, 8.085], [4.519, 5.859, 5.258], [5.155, 7.275, 5.781], [0.322, 10.137, 7.275], [0.57, 7.676, 15.168], [4.478, 1.577, 12.665], [6.736, 7.377, 5.397], [2.285, 5.951, 14.24], [4.384, 8.617, 5.36], [4.37, 9.854, 7.906], [0.797, 7.33, 12.477], [9.568, 3.703, 10.454], [1.386, 3.152, 12.331], [8.979, 3.137, 5.934], [5.059, 6.544, 14.232], [10.008, 3.449, 8.97], [6.839, 4.786, 11.827], [0.909, 4.644, 12.13], [3.732, 2.837, 22.222], [1.912, 6.44, 19.543], [8.975, 1.426, 21.736], [3.734, 1.465, 23.696], [1.984, 3.955, 21.919], [9.949, 5.7, 14.168], [0.233, 2.841, 22.217], [7.242, 2.554, 20.055], [3.788, 8.859, 18.323], [0.538, 2.29, 15.747], [5.48, 1.427, 21.736], [3.729, 6.725, 23.667], [7.242, 6.023, 15.726], [1.927, 7.886, 18.12], [7.408, 0.701, 15.633], [1.987, 9.212, 21.908], [5.632, 6.278, 19.747], [5.221, 2.541, 17.858], [7.232, 4.286, 23.74], [0.184, 7.747, 20.038], [3.728, 4.283, 23.742], [0.235, 8.095, 22.188], [5.48, 5.433, 23.305], [8.98, 3.952, 21.925], [9.475, 0.666, 14.137], [3.738, 9.521, 23.726], [8.985, 0.171, 23.313], [8.918, 1.292, 19.532], [5.48, 3.953, 21.93], [0.234, 4.286, 23.734], [7.235, 8.092, 22.192], [3.582, 3.794, 18.122], [0.231, 6.725, 23.66], [5.478, 6.68, 21.714], [0.163, 0.144, 19.692], [8.99, 6.372, 19.501], [5.489, 9.21, 21.91], [1.984, 6.685, 21.709], [0.494, 10.064, 16.512], [5.623, 7.552, 18.161], [7.229, 1.467, 23.697], [0.236, 9.523, 23.726], [0.234, 1.466, 23.687], [0.222, 3.863, 18.371], [3.736, 8.093, 22.189], [7.229, 6.726, 23.668], [5.641, 1.455, 19.543], [3.75, 7.791, 20.056], [1.88, 5.071, 17.999], [5.32, 10.174, 14.463], [8.976, 6.682, 21.71], [7.239, 9.522, 23.731], [8.904, 7.768, 17.891], [3.924, 5.219, 19.549], [0.108, 2.638, 20.096], [1.984, 5.433, 23.298], [9.37, 2.333, 17.789], [7.229, 2.839, 22.223], [3.768, 2.427, 20.039], [7.209, 9.149, 18.395], [8.982, 5.433, 23.3], [0.187, 5.239, 19.904], [7.302, 7.864, 20.041], [5.487, 0.171, 23.314], [1.988, 1.429, 21.734], [9.543, 0.947, 16.154], [8.984, 9.21, 21.908], [1.987, 0.171, 23.312], [5.4, 10.219, 18.279], [1.831, 1.316, 19.696], [5.457, 7.001, 16.22], [2.789, 10.451, 18.726], [8.76, 10.381, 17.857], [2.618, 9.122, 11.182], [5.54, 8.295, 12.268], [9.472, 5.616, 11.528], [3.656, 4.665, 14.811], [2.078, 9.13, 15.422], [1.892, 2.607, 18.212], [6.811, 5.22, 13.863], [7.275, 5.312, 19.518], [5.204, 1.755, 15.547], [2.681, 0.654, 14.932], [2.192, 3.043, 13.79], [6.832, 8.708, 16.131], [4.472, 5.31, 16.747], [3.134, 2.999, 16.046], [9.244, 6.559, 16.048], [5.471, 3.738, 14.383], [7.266, 0.077, 19.839], [0.146, 9.071, 18.335], [3.924, 10.108, 12.623]]}, "structure_after_r2SCAN": {"cell_angstrom": [10.5, 10.5, 29.0], "elements": "Si O Si Si Si O O Si O O Si O O O O O Si O Si O O O O Si O Si Si O O O O Si O O O Si Si Si O O O Si Si Si Si O Si O O O O O O Si O O Si O O O O O O O O O Si O O Si O O Hf Hf O O O O Hf O Hf O O O O O O O Hf O O O O Hf Hf O O O Hf Hf O O Hf Hf O O O Hf O O O O O O O Hf Hf O Hf O O O O O O O O Hf O Hf O Hf Hf O O Hf O Hf O Hf O Hf Hf O O O O La In In O In O La O O O O O In O O In In", "tags": "00010100000110000111010101100011010000111011011010101100001101001110101121222121112211121121222212212221221122112221221111221112121121122122111111111111111111111111", "positions_angstrom": [[4.517, 4.554, 6.249], [3.075, 4.313, 6.943], [4.161, 9.939, 6.266], [6.807, 9.628, 14.972], [8.043, 7.101, 6.332], [4.317, 0.868, 10.271], [4.951, 3.144, 5.593], [3.866, 0.668, 8.747], [1.1, 3.578, 8.609], [8.564, 9.489, 8.698], [5.426, 1.963, 6.61], [10.399, 8.562, 10.494], [0.415, 1.82, 12.172], [9.339, 2.092, 8.337], [1.422, 2.11, 6.502], [8.844, 5.83, 5.735], [1.598, 0.598, 7.083], [7.562, 9.307, 13.563], [4.149, 2.192, 11.244], [9.097, 0.251, 11.228], [9.036, 8.365, 6.394], [4.38, 5.848, 11.864], [6.899, 2.22, 7.175], [0.876, 6.218, 13.828], [2.257, 0.732, 8.561], [4.462, 7.134, 12.887], [8.994, 9.419, 10.292], [7.51, 6.721, 7.83], [4.508, 1.939, 7.964], [8.569, 0.456, 6.441], [0.304, 9.69, 12.861], [9.973, 0.587, 12.611], [5.689, 4.797, 7.356], [2.62, 2.708, 11.194], [2.621, 10.382, 6.047], [6.006, 6.187, 8.128], [9.541, 4.578, 6.451], [8.461, 1.982, 6.956], [3.936, 8.034, 16.251], [5.747, 5.92, 9.681], [7.815, 8.512, 10.953], [9.264, 9.726, 7.23], [5.516, 4.988, 10.988], [2.12, 1.813, 15.024], [1.624, 3.633, 7.056], [3.342, 8.139, 13.485], [0.989, 8.699, 11.764], [5.227, 0.574, 5.795], [7.919, 6.865, 12.938], [0.638, 4.596, 6.192], [4.997, 3.479, 10.733], [5.017, 7.252, 7.408], [9.61, 4.947, 17.538], [7.222, 8.212, 12.428], [9.304, 4.631, 8.085], [4.519, 5.859, 5.258], [5.155, 7.275, 5.781], [0.322, 10.137, 7.275], [0.6, 7.307, 15.083], [4.534, 1.52, 12.668], [6.736, 7.377, 5.397], [2.36, 5.734, 14.17], [4.384, 8.617, 5.36], [4.37, 9.854, 7.906], [0.838, 7.171, 12.428], [9.594, 3.672, 10.462], [1.443, 3.055, 12.256], [8.979, 3.137, 5.934], [5.168, 6.411, 14.163], [10.008, 3.449, 8.97], [6.969, 4.84, 11.69], [0.918, 4.554, 12.166], [3.841, 2.453, 22.109], [2.012, 6.081, 19.421], [9.084, 1.042, 21.624], [3.843, 1.08, 23.583], [2.094, 3.571, 21.807], [9.936, 5.424, 14.035], [0.342, 2.456, 22.104], [7.365, 2.197, 19.95], [3.871, 8.525, 18.226], [0.71, 1.985, 15.736], [5.59, 1.042, 21.623], [3.839, 6.34, 23.554], [7.332, 5.717, 15.687], [2.005, 7.522, 17.996], [7.52, 0.395, 15.722], [2.096, 8.827, 21.795], [5.739, 5.917, 19.642], [5.38, 2.245, 17.773], [7.342, 3.901, 23.628], [0.285, 7.388, 19.924], [3.838, 3.898, 23.629], [0.344, 7.711, 22.075], [5.59, 5.049, 23.193], [9.09, 3.568, 21.812], [9.343, 0.923, 14.037], [3.847, 9.137, 23.613], [9.094, -0.214, 23.201], [9.033, 0.933, 19.436], [5.589, 3.568, 21.817], [0.344, 3.901, 23.622], [7.344, 7.707, 22.079], [3.689, 3.44, 17.991], [0.341, 6.34, 23.547], [5.587, 6.296, 21.601], [0.276, -0.208, 19.596], [9.09, 6.014, 19.391], [5.599, 8.825, 21.798], [2.094, 6.3, 21.597], [0.549, 9.726, 16.36], [5.705, 7.205, 18.077], [7.339, 1.083, 23.585], [0.346, 9.138, 23.613], [0.343, 1.082, 23.574], [0.339, 3.519, 18.236], [3.846, 7.708, 22.077], [7.339, 6.341, 23.556], [5.757, 1.111, 19.448], [3.829, 7.43, 19.944], [1.994, 4.729, 17.863], [5.322, 10.142, 14.578], [9.086, 6.297, 21.598], [7.348, 9.138, 23.618], [8.979, 7.426, 17.796], [4.04, 4.848, 19.419], [0.229, 2.283, 19.968], [2.093, 5.049, 23.186], [9.449, 2.003, 17.678], [7.339, 2.454, 22.11], [3.875, 2.032, 19.924], [7.304, 8.811, 18.314], [9.091, 5.048, 23.188], [0.298, 4.88, 19.778], [7.404, 7.498, 19.936], [5.596, -0.214, 23.202], [2.097, 1.044, 21.622], [9.659, 0.68, 16.073], [9.094, 8.826, 21.796], [2.097, -0.214, 23.199], [5.466, 9.862, 18.288], [1.942, 0.97, 19.574], [5.538, 6.647, 16.153], [2.798, 10.091, 18.526], [8.882, 10.032, 17.784], [2.41, 9.309, 11.374], [5.584, 8.162, 12.244], [9.493, 5.643, 11.408], [3.703, 4.374, 14.639], [2.131, 8.718, 15.358], [2.015, 2.266, 18.091], [6.968, 5.151, 13.735], [7.378, 4.956, 19.395], [5.651, 1.829, 15.435], [2.549, 0.29, 14.585], [2.204, 2.869, 13.738], [6.844, 8.413, 16.057], [4.55, 4.918, 16.592], [3.34, 2.568, 15.873], [9.342, 6.262, 15.962], [5.58, 3.673, 14.108], [7.388, -0.279, 19.755], [0.246, 8.734, 18.224], [3.76, 10.121, 12.846]]}, "run_times": ["melt and quench of 2 cells with the learned potential PET-MAD, 64 runs (164 atoms): 2,007 to 5,425 s each on 4 vCPUs (AMD EPYC, Intel Xeon).", "r²SCAN relaxation, 127 runs (164 atoms): 134 to 1,088 s each on 16 vCPUs (AMD EPYC, Intel Xeon).", "HSE06 single point, 4 runs (164 atoms): 428 to 749 s each on 16 vCPUs (AMD EPYC)."]}